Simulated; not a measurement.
{"formula": "Mn2Ni9As", "space_group": "P4/mmm", "property": "magnetic ground state among collinear orders", "method": {"name": "r²SCAN", "program": "dft", "known_error": "On metals of V to Ni other than oxides and halides in our tests, it told rightly whether a magnet has a net moment or is an antiferromagnet in 82 of 96, made strong magnets' net moments 14% too large on average, and gave moments to 13 of 22 that have no magnetic order. Its competing phases and elements may have used any of our builds. Put on one zero, their energies agreed within 0.13 meV per atom in nine of ten, but about one magnetic run in fifty ended in another state."}, "notes": ["The moments are spins alone, and a site's is that within a sphere whose radius is about 0.4 of its atom's shortest bond.", "A label such as Ni1 counts that element's sites, in the structure's order.", "Moments that are too large can reverse the polarisation's sign, as they do in iron.", "In our tests r²SCAN made most magnetic metals' net moments too large, a few by over half. A weak moment can be several times too large, and even a large one may not be real."], "caution": "Some of these results are doubtful; see the notes after them.", "values": {"magnetic_order": "ferromagnetic", "kind_of_order_is_decided_in_this_method": true, "net_moment_μB_per_formula_unit": 12.24, "magnetisation_T": 1.06, "site_moments_μB": {"Mn": 3.54, "Ni1": 0.41, "Ni2": 0.75, "Ni3": 0.77, "Ni4": 0.55}, "spin_polarisation_at_fermi_level_percent": -31, "list_of_orders": [{"order": "parallel spins", "energy_meV_per_magnetic_atom": 0}, {"order": "spins opposed in none of the Mn–Mn pairs at 3.50 Å, none at 3.55 Å and all at 7.14 Å", "energy_meV_per_magnetic_atom": 10.7}, {"order": "spins opposed in all of the Mn–Mn pairs at 3.50 Å, none at 3.55 Å and none at 7.14 Å", "energy_meV_per_magnetic_atom": 47}, {"order": "spins opposed in none of the Mn–Mn pairs at 3.50 Å, 1/4 at 3.55 Å and none at 7.14 Å", "energy_meV_per_magnetic_atom": 50}]}, "structure": {"cell": {"a": 3.554, "c": 10.647}, "sites": [["Mn", "2g", 0, 0, 0.3354], ["Ni", "1c", 0.5, 0.5, 0], ["Ni", "2e", 0, 0.5, 0.5], ["Ni", "2h", 0.5, 0.5, 0.3322], ["Ni", "4i", 0, 0.5, 0.1666], ["As", "1a", 0, 0, 0]], "relaxed_in": "r²SCAN", "starting_structure": "a calculated one from the Alexandria database"}, "ground_state": {"method": "r²SCAN", "program": "dft", "energy_above_hull_meV_per_atom": 14}, "notes_on_the_results": {"notes": ["By their coarse meshes of k-points, the list's energies can be several meV off.", "The polarisation is averaged over about 0.1 eV, and is negative since it favours the minority spin.", "This is the lowest state found from 14 collinear starts. The list's distances and energies, per magnetic atom, are from rougher runs with fewer k-points, on the structure relaxed from parallel spins. With the two compared states relaxed and with the full k-points, the best other state lies 9.0 meV per magnetic atom higher. The list leaves out further states, from +57 up. The atoms that count as magnetic here are all of the Mn and 8/9 of the Ni."]}}